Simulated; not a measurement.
{"formula": "C12H8Br2FeN4", "space_group": "Pnnm", "property": "electric field gradients and quadrupole couplings", "method": {"name": "r²SCAN+rVV10", "program": "dft", "known_error": "In our tests on 74 crystals, none a known magnet or with a U, 83 quadrupole couplings lay typically 10% from the measured ones, but small ones can be far off, and in four salts with nearly degenerate d orbitals Fe's Mössbauer splittings were mostly 1.6 to 3 times too large."}, "notes": ["The gradients are for atoms at rest. Vzz is the tensor's principal value of largest size. A coupling is the size of eQVzz/h, for the isotope's tabulated quadrupole moment Q (Stone, IAEA, INDC(NDS)-0833, 2021). A site's number counts its element's sites in the structure's order.", "The gradients are those of the magnetic state, whose order, uneven filling of the orbitals or slight distortion can give a site a gradient or an asymmetry that the structure's symmetry forbids. Where it makes a site's atoms differ, the largest is given. An NQR line leaves out the hyperfine field of that order, which would split it.", "Our tests had no ²H, and no ¹⁴N in a molecule. Where water or a CH₃, NH₃ or NH₄ group turns, a measured coupling is an average, and can be far smaller.", "The remaining notes are on the crystal's structure and ground state.", "Without a U, the gap in r²SCAN+rVV10 of a compound with moments on an open d shell can be several times too narrow.", "r²SCAN+rVV10 can choose the wrong magnetic order, or give one to a crystal that really has none."], "caution": "Some of these results are doubtful; see the notes after them.", "values": {"sites": {"Fe": {"Vzz_1e21_V_per_m2": 20.2, "asymmetry": 0.42}, "C1": {"Vzz_1e21_V_per_m2": -3.48, "asymmetry": 0.04}, "C2": {"Vzz_1e21_V_per_m2": 3.0, "asymmetry": 0.73}, "C3": {"Vzz_1e21_V_per_m2": -1.99, "asymmetry": 0.18}, "C4": {"Vzz_1e21_V_per_m2": 4.08, "asymmetry": 0.3}, "C5": {"Vzz_1e21_V_per_m2": 3.45, "asymmetry": 0.85}, "C6": {"Vzz_1e21_V_per_m2": 2.9, "asymmetry": 0.06}, "N1": {"Vzz_1e21_V_per_m2": -8.28, "asymmetry": 0.12, "isotope": "14N", "quadrupole_coupling_size_MHz": 4.09, "highest_NQR_line_MHz": 3.19}, "N2": {"Vzz_1e21_V_per_m2": -6.72, "asymmetry": 0.17, "isotope": "14N", "quadrupole_coupling_size_MHz": 3.32, "highest_NQR_line_MHz": 2.63}, "H1": {"Vzz_1e21_V_per_m2": 2.83, "asymmetry": 0.1, "isotope": "2H", "quadrupole_coupling_size_MHz": 0.196, "highest_NQR_line_MHz": 0.152}, "H2": {"Vzz_1e21_V_per_m2": 2.8, "asymmetry": 0.06, "isotope": "2H", "quadrupole_coupling_size_MHz": 0.193, "highest_NQR_line_MHz": 0.148}, "H3": {"Vzz_1e21_V_per_m2": 2.78, "asymmetry": 0.08, "isotope": "2H", "quadrupole_coupling_size_MHz": 0.192, "highest_NQR_line_MHz": 0.148}, "H4": {"Vzz_1e21_V_per_m2": 2.94, "asymmetry": 0.05, "isotope": "2H", "quadrupole_coupling_size_MHz": 0.204, "highest_NQR_line_MHz": 0.155}, "Br": {"Vzz_1e21_V_per_m2": -15.8, "asymmetry": 0.19, "Vzz_axis": "at 87° to its shortest bond (to Fe)", "isotope": "79Br", "quadrupole_coupling_size_MHz": 118, "highest_NQR_line_MHz": 59.2}}}, "structure": {"cell": {"a": 6.915, "b": 26.867, "c": 3.685}, "sites": [["Fe", "2a", 0, 0, 0], ["C", "4g", -0.0527, 0.2004, 0], ["C", "4g", 0.0142, 0.1125, 0], ["C", "4g", 0.0854, 0.1611, 0], ["C", "4g", 0.2853, 0.1689, 0], ["C", "4g", 0.3211, 0.0801, 0], ["C", "4g", 0.4027, 0.1272, 0], ["N", "4g", 0.1747, 0.7702, 0], ["N", "4g", 0.1289, 0.0726, 0], ["H", "4g", 0.1397, 0.8945, 0], ["H", "4g", 0.3438, 0.2062, 0], ["H", "4g", 0.4108, 0.047, 0], ["H", "4g", 0.4416, 0.869, 0], ["Br", "4g", 0.2561, 0.4711, 0]], "relaxed_in": "r²SCAN+rVV10", "starting_structure": "a measured one from the Crystallography Open Database"}, "ground_state": {"method": "r²SCAN+rVV10", "program": "dft", "energy_above_hull_meV_per_atom": 290, "magnetic_order": "antiferromagnetic"}, "notes_on_the_results": {"notes": ["By Löwdin's projections, Br's p orbital along the axis of Vzz holds 1.94 electrons, and the two across it 1.83 each on average. These counts move charge from anions to cations, so they compare only between sites with like neighbours, and to about 0.03 electron. In our tests an imbalance of under 0.2 electron followed the gradient poorly.", "Where the asymmetry is near 1, Vzz's sign and axis say little.", "The remaining notes are on the crystal's structure and ground state.", "The crystal's relaxation moved far from the starting structure.", "Its volume ends 7% smaller than in the measured structure from which it began. The calculation leaves out thermal and zero-point expansion."]}, "run_times": {"this_property": ["r²SCAN+rVV10 single point with electric field gradients (108 atoms, 30 k-points, spin-polarised): 2.8 min on 16 vCPUs (AMD EPYC).", "r²SCAN+rVV10 single point (108 atoms, 30 k-points, spin-polarised): 4.2 min on 16 vCPUs (AMD EPYC).", "Together these used 1.9 vCPU-hours."]}}